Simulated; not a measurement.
{"formula": "K2Si2O5", "space_group": "Cc", "property": "point defect", "of": {"defect": "Al on Si's site", "site": ["Si", "4a", 0.1046, 0.2713, 0.2158]}, "method": {"name": "HSE06 supercell at one k-point, with the atoms held where r²SCAN left them after a search in PBEsol, and corrected for its size", "program": "VASP 6.6.1, with our DFT code for the band gap and the permittivities, and pydefect 0.10.1 for the correction"}, "notes": ["Only the nearest neighbours are listed, so longer bonds may be left out.", "The remaining notes are on the crystal's structure and ground state.", "The gap in r²SCAN is typically 20 to 30% too narrow, by our tests."], "caution": "Some of these results are doubtful; see the notes after them.", "structure": {"cell": {"a": 16.445, "b": 11.258, "c": 9.958, "beta": 116.19}, "sites": [["K", "4a", 0, 0.015, 0], ["K", "4a", 0.0221, 0.2366, 0.7626], ["K", "4a", 0.0611, 0.4768, 0.9441], ["K", "4a", 0.1587, 0.2236, 0.6012], ["K", "4a", 0.3106, 0.2318, -0.0035], ["K", "4a", 0.363, 0.2413, 0.4082], ["Si", "4a", 0.1046, 0.2713, 0.2158], ["Si", "4a", 0.2007, 0.0269, 0.3541], ["Si", "4a", 0.2205, 0.4839, 0.8026], ["Si", "4a", 0.3284, 0.0175, 0.7001], ["Si", "4a", 0.3416, 0.4823, 0.6433], ["Si", "4a", 0.446, 0.2525, 0.8028], ["O", "4a", 0.0404, 0.298, 0.3023], ["O", "4a", 0.047, 0.2432, 0.0455], ["O", "4a", 0.1199, 0.058, 0.7625], ["O", "4a", 0.1614, 0.3804, 0.8191], ["O", "4a", 0.1658, 0.3915, 0.2402], ["O", "4a", 0.1791, 0.1705, 0.3202], ["O", "4a", 0.2374, 0.015, 0.5372], ["O", "4a", 0.2557, 0.4411, 0.677], ["O", "4a", 0.2907, 0.0039, 0.828], ["O", "4a", 0.3086, 0.4815, 0.4605], ["O", "4a", 0.3647, 0.1558, 0.7126], ["O", "4a", 0.3818, 0.3959, 0.22], ["O", "4a", 0.4004, 0.0818, 0.2235], ["O", "4a", 0.4155, 0.3716, 0.6954], ["O", "4a", 0.4641, 0.2762, 0.9689]], "relaxed_in": "r²SCAN", "starting_structure": "a measured one from the Crystallography Open Database"}, "values": {"host_band_gap_eV": 6.17, "stable_charges": [0, -1], "transition_levels": [{"charges": "0/-1", "above_valence_band_eV": 1.91, "below_conduction_band_eV": 4.26}]}, "ground_state": {"method": "r²SCAN", "program": "our DFT code", "energy_above_hull_meV_per_atom": 0, "magnetic_order": "none"}, "notes_on_the_results": {"notes": ["Charges from +1 to −1 were calculated, in a supercell of 54 atoms whose images lie 10.0 Å apart. There, at one mean-value k-point, away from Γ, VASP relaxed 13 defect structures with PBEsol, and then, with r²SCAN, the best at each charge that the defect held. A relaxation stops, often at its first step in the second functional, once it is predicted to gain under 4 meV more in the first or 8 meV in the second, and that gain is counted. One that runs out of steps may have up to 50 meV left. The size correction (after Kumagai and Oba) uses a static permittivity of 5.5 to 7.3 by axis. Of three sites it is on the one that is lowest at a charge of −1, by 0.01 and 0.02 eV in PBEsol. Its other charges were started only there, and on another site its levels may differ. Of the six sites that Si has, only three were calculated.", "VASP then ran HSE06 on three of the defect's structures and on the perfect cell, with the atoms held. Those are the states that were stable in r²SCAN or might become so, and the hybrid hasn't tested any other charge. The valence-band top is the perfect cell's highest level, moved by r²SCAN's step from its k-point to the true top, and the gap of 6.2 eV is HSE06's by our DFT code.", "As the Fermi level rises through the gap, the defect's charge goes from 0 to −1. (0/−1) lies 1.91 eV above the valence-band top and 4.26 eV below the conduction-band bottom. No positive state was found to be stable in the gap (though the crossing (+1/0) lies only 0.29 eV inside the valence band).", "Counting from the valence-band top, the study from r²SCAN's energies, in the same gap, has (0/−1) at 1.94 eV.", "At a charge of −1, it has 4 O at 1.69 to 1.78 Å, where Si had 4 O at 1.57 to 1.66 Å, and one K atom has moved 1.4 Å towards the defect's site. At a charge of 0, with one unpaired electron and 86% of the atoms' spin on one O, it has 4 O at 1.71 to 1.76 Å, where Si had 4 O at 1.57 to 1.66 Å.", "At a charge of +1, HSE06 leaves a force of 0.9 eV/Å, net of any in the perfect cell, on an atom of a localised state that misses being stable by 0.29 eV, so that state might gain up to some tenths of an eV by relaxing.", "HSE06 often makes so wide a gap too narrow, by a few tenths of an eV or, in the widest, by over 2 eV, so levels may lie further from one edge or both than is given, and one just inside the true gap may be missed.", "Another form of this crystal is 4 meV per atom lower, so this one may be unstable to a distortion that this supercell can't hold."], "on_the_method": {"known_error": "Only two deep acceptors' levels were checked, which were 0.06 and 0.13 eV deeper than measured."}}, "run_times": {"this_property": ["Our DFT code, r²SCAN single point (54 atoms, 12 k-points): 25 s on 16 vCPUs (Intel Xeon).", "Our DFT code, HSE06 single point (54 atoms, 9 k-points): 2.9 min on 32 vCPUs (Intel Xeon).", "Our DFT code, r²SCAN single point with band energies (54 atoms, 3×3×3 k-mesh, bands at 4 k-points): 20 s on 16 vCPUs (Intel Xeon).", "Our DFT code, r²SCAN DFPT Γ-point phonons, permittivity and Born charges with their ground state (54 atoms, 12 k-points, further k-points of its own for the field's response): 6.5 min on 16 vCPUs (Intel Xeon).", "pydefect, finite-size charge corrections, 14 runs: 2 to 3 s each on 4 vCPUs, summing to 31 s.", "Its runs, timed or not, include those on the perfect crystal, and the semilocal search for the defect's structures."]}}